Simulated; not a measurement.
{"formula": "BaEuAsI", "space_group": "R3m", "property": "band gap", "method": {"name": "HSE06, without phonons or spin–orbit coupling", "program": "our DFT code", "known_error": "In our tests on three rock-salt chalcogenides of divalent europium, HSE06's gap was 1 to 1.5 eV narrower than the measured one, and we have no test on its other compounds."}, "notes": ["The least direct gap is taken within one spin.", "With divalent europium this gap depends on the code: VASP's is usually about 0.3 eV narrower than our DFT code's.", "Spin–orbit coupling, which is left out, may narrow this gap.", "In our tests on 207 iodides, it took 0.2 eV off the gap in the median, and up to 0.5.", "HSE06 with spin–orbit coupling isn't set up here for magnets.", "Coordinates of k are in the reciprocal axes of the conventional cell.", "The remaining notes are on the crystal's structure and ground state.", "r²SCAN can make the volume of a compound of divalent Eu 5% too small."], "caution": "The crystal's structure or ground state is in some doubt; see the notes after the results.", "structure": {"cell": {"a": 4.62, "c": 23.79}, "sites": [["Ba", "3a", 0, 0, 0], ["Eu", "3a", 0, 0, 0.4706], ["As", "3a", 0, 0, 0.7419], ["I", "3a", 0, 0, 0.2291]], "relaxed_in": "r²SCAN+rVV10", "starting_structure": "a calculated one from the Open Quantum Materials Database"}, "values": {"band_gap_eV": 1.22, "gap_type": "indirect", "valence_top_at": "Γ", "conduction_bottom_at": "zone-boundary point k = (0, 0.5, 1)", "least_direct_gap_eV": 1.33, "least_direct_gap_at": "zone-boundary point k = (0, 0.5, 1)", "band_gap_with_spin_orbit_eV": null}, "ground_state": {"method": "r²SCAN+rVV10", "program": "our DFT code", "energy_above_hull_meV_per_atom": 17, "band_gap_eV": 0.0, "band_gap_with_spin_orbit_eV": 0.0, "magnetic_order": "ferromagnetic", "kind_of_order_is_decided_in_this_method": false}, "notes_on_the_results": {"notes": ["Both edges belong to the majority spin.", "The structure was relaxed as a metal's, since r²SCAN+rVV10 leaves it no gap.", "The remaining notes are on the crystal's structure and ground state.", "The magnetic order is undecided, since the lowest states are too close to rank with confidence.", "r²SCAN puts europium's filled 4f states too high, which often closes a gap, and then makes its magnetic order unreliable. In that functional the crystal's electrons nearly fill whole bands, so the real one may well be a semiconductor.", "Spin–orbit coupling takes the ground state's density of states at the Fermi level from 0.29 to 0.14 per eV per atom.", "r²SCAN+rVV10 can choose the wrong magnetic order in a metal."]}, "run_times": {"this_property": ["Our DFT code, HSE06 single point with band energies (4 atoms, 108 k-points, bands at 3 k-points, spin-polarised): 46 s on 16 vCPUs (Intel Xeon)."]}}